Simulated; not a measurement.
{"formula": "SrAu10Bi", "space_group": "Pmmm", "property": "electric field gradients and quadrupole couplings", "method": {"name": "r²SCAN", "program": "dft", "known_error": "These runs use's own PAW data, which differ from the ground state's."}, "notes": ["Spin–orbit coupling is left out, which can move the gradients at and beside Au and Bi. In our tests it moved some heavy elements' by next to nothing, and Bi's in Bi₂Se₃ by over half."], "caution": "Some of these results are doubtful; see the notes after them.", "values": {"sites": {"Sr": {"Vzz_1e21_V_per_m2": 4.86, "asymmetry": 0.09, "isotope": "87Sr", "quadrupole_coupling_size_MHz": 35.8, "highest_NQR_line_MHz": 5.96}, "Au1": {"Vzz_1e21_V_per_m2": 17.0, "asymmetry": 0.95, "isotope": "197Au", "quadrupole_coupling_size_MHz": 224, "highest_NQR_line_MHz": 128}, "Au2": {"Vzz_1e21_V_per_m2": -26.0, "asymmetry": 0.93, "isotope": "197Au", "quadrupole_coupling_size_MHz": 344, "highest_NQR_line_MHz": 195}, "Au3": {"Vzz_1e21_V_per_m2": -22.8, "asymmetry": 0.24, "isotope": "197Au", "quadrupole_coupling_size_MHz": 301, "highest_NQR_line_MHz": 152}, "Au4": {"Vzz_1e21_V_per_m2": -24.3, "asymmetry": 0.18, "isotope": "197Au", "quadrupole_coupling_size_MHz": 321, "highest_NQR_line_MHz": 161}, "Au5": {"Vzz_1e21_V_per_m2": -21.4, "asymmetry": 0.97, "isotope": "197Au", "quadrupole_coupling_size_MHz": 283, "highest_NQR_line_MHz": 162}, "Bi": {"Vzz_1e21_V_per_m2": -22.1, "asymmetry": 0.01, "Vzz_axis": "along a", "isotope": "209Bi", "quadrupole_coupling_size_MHz": 226, "highest_NQR_line_MHz": 37.6}}}, "structure": {"cell": {"a": 4.593, "b": 5.645, "c": 9.743}, "sites": [["Sr", "1a", 0, 0, 0], ["Au", "1d", 0.5, 0, 0.5], ["Au", "1f", 0.5, 0.5, 0], ["Au", "2q", 0, 0, 0.3388], ["Au", "2r", 0, 0.5, 0.1746], ["Au", "4v", 0.5, 0.2467, 0.2464], ["Bi", "1g", 0, 0.5, 0.5]], "relaxed_in": "r²SCAN", "starting_structure": "a calculated one from the Alexandria database"}, "ground_state": {"method": "r²SCAN", "program": "dft", "energy_above_hull_meV_per_atom": 30, "magnetic_order": "none"}, "notes_on_the_results": {"notes": ["The gradients are for atoms at rest. Vzz is the tensor's principal value of largest size. A coupling is the size of eQVzz/h, for the isotope's tabulated quadrupole moment Q (Stone, IAEA, INDC(NDS)-0833, 2021, and for Bi arXiv:2503.19488). A site's number counts its element's sites in the structure's order.", "At Bi, a coarser mesh of k-points changes the gradient by 12%.", "By Löwdin's projections in the DFT code, Bi's p orbital along the axis of Vzz holds 1.15 electrons, and the two across it 1.07 each on average. These counts move charge from anions to cations, so they compare only between sites with like neighbours, and to about 0.03 electron. In our tests an imbalance of under 0.2 electron followed the gradient poorly.", "The gradient at Au1, Au2, Au3, Au4 and Au5 is less sure than the known error says. Those of linear gold(I) were 11 to 38% too small, and those of square-planar gold(III) up to 1.9 mm/s off, most of all where the measured one is near zero.", "At Sr, Au1, Au2, Au3, Au4 and Au5, a coarser mesh of k-points may change the gradient by up to a quarter, or by 0.04 × 10²¹ V/m² where it is small.", "Where the asymmetry is near 1, Vzz's sign and axis say little.", "The remaining notes are on the crystal's structure and ground state.", "Spin–orbit coupling takes the ground state's density of states at the Fermi level from 0.32 to 0.42 per eV per atom."]}, "run_times": {"this_property": ["r²SCAN single point with electric field gradients (12 atoms, 770 k-points): 6.0 min on 4 vCPUs (Intel Xeon).", "r²SCAN single point with electric field gradients on a coarser k-mesh as a check (12 atoms, 360 k-points): 2.6 min on 4 vCPUs (Intel Xeon).", "r²SCAN single point (12 atoms, 360 k-points): 30 s on 16 vCPUs (Intel Xeon).", "Together these used 42 vCPU-minutes."]}}